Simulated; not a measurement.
{"formula": "CaAuAl", "space_group": "Pnma", "property": "orbital make-up of the electronic states", "method": {"name": "r²SCAN, with Löwdin's projections of the states", "program": "our DFT code", "known_error": "In our tests on 61 crystals, our DFT code and VASP agreed within 0.05 eV on a centre and 1 point on a share nine times in ten, but another choice of orbitals often changes a share by 10 to 60% of itself, and typically moves a centre by 0.1 eV, or by 0.3 for an early metal's d and 0.7 for a metal's p."}, "notes": ["Our DFT code projects the states on free atoms' orbitals, made orthogonal by Löwdin's method, and our own script averages over energy, so counts and shares are approximate.", "A shell's centre is the mean energy of the middle 80% of its filled states, over all its element's atoms, and its marks are the means around their 10% and 90% points. Its count includes its share of the bonds, so a formally empty shell has one too.", "Energies are from the Fermi level, and states are counted down to −12 eV, or −17 for Al 3p. A shell may have gaps between its marks, so its centre is a mean and needn't be a level. Weight in a distant band can pull a mark far out, and the centre too.", "Densities of states are of both spins, and are converged to about 5%, except beside narrow peaks and in dips. Those at the Fermi level are averaged over about 0.1 eV, so beside a steep edge they take in its tail.", "The rest of the states lies in shells that aren't named, such as most elements' outer s, or in no orbital, as between the atoms. Most metals' empty p shells aren't projected on, so their neighbours' counts and shares take in part of that weight.", "The empty d shell of Ca is projected on for the shares, and not for the counts.", "The d shell of Ca is wide enough to take in part of the neighbours' states, so its weight at the Fermi level can be too high.", "These states are calculated without spin–orbit coupling, which would split Au 5d."], "structure": {"cell": {"a": 7.288, "b": 4.511, "c": 7.755}, "sites": [["Ca", "4c", 0.0162, 0.25, 0.1808], ["Au", "4c", 0.291, 0.25, 0.884], ["Al", "4c", 0.1513, 0.25, 0.5663]], "relaxed_in": "r²SCAN", "starting_structure": "a calculated one from the Materials Project"}, "values": {"filled_shells": {"Au 5d": {"electrons_per_atom": 9.7, "centre_eV": -5.3, "lower_mark_eV": -6.0, "upper_mark_eV": -4.6}, "Al 3p": {"electrons_per_atom": 2.8, "centre_eV": -2.65, "lower_mark_eV": -6.2, "upper_mark_eV": -0.4}}, "states_at_the_fermi_level_per_eV_per_atom": 0.34, "mean_states_per_eV_per_atom_in_ranges_from_the_fermi_level": {"−1.5 to 0 eV": 0.44, "−0.3 to 0 eV": 0.38, "0 to 0.3 eV": 0.37, "0 to 1.5 eV": 0.39}, "shares_at_the_fermi_level_percent": {"Al 3p": 46, "Ca 3d": 28, "Au 5d": 5, "the rest": 21}, "states_at_the_fermi_level_per_eV_per_atom_of_its_element": {"Ca 3d": 0.29, "Au 5d": 0.054, "Al 3p": 0.46}}, "ground_state": {"method": "r²SCAN", "program": "our DFT code", "energy_above_hull_meV_per_atom": 0, "magnetic_order": "none"}, "notes_on_the_results": {"notes": ["Within 1.5 eV of the Fermi level the density of states, per eV and atom and averaged over about 0.1 eV, is highest (0.53) at −0.80 eV. It stays above half of that from −1.63 to +1.48 eV. Within 1.5 eV of the Fermi level it is lowest (0.26) at the upper end of that range."]}, "run_times": {"this_property": ["Our DFT code, r²SCAN single point with density of states, 2 runs (12 atoms, 200 k-points, 1,215-point k-mesh for the density of states): 16 to 17 s each on 16 vCPUs (AMD EPYC).", "Of these, the runs added for the analysis of the shells used 4.3 vCPU-minutes.", "Of these, the runs added for the analysis of the Fermi level used 4.5 vCPU-minutes."]}}